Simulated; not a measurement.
{"formula": "Ta2V4Ge3N3", "space_group": "C2/c", "property": "relaxed structure and formation energy", "method": {"name": "r²SCAN", "program": "dft", "known_error": "On magnetic metals in our tests, it missed measured formation enthalpies by 0.08 eV per atom and volumes by 2% on average. Its competing phases and elements may have used any of our builds. Put on one zero, their energies agreed within 0.13 meV per atom in nine of ten, but about one magnetic run in fifty ended in another state."}, "notes": ["A learned potential took the relaxation's first steps, and DFT finished it. No distortion of lower symmetry was looked for, except any that an order of spins or orbitals brings, so the crystal may be unstable against one.", "The values with spin–orbit coupling rest on a further run, with no atom moved and the spins started along c. All the others leave it out.", "The hull is built from a list of measured and predicted phases of these elements, in the same method. Most of those were relaxed by a learned potential and then loosely by DFT, which in a few left the potential's cell as it was.", "In our tests the cohesive energies of 22 transition metals missed by 0.4 eV per atom on average, and a compound carries its elements' errors in proportion.", "The states at the Fermi level are averaged over about 0.1 eV.", "A label such as V1 counts that element's sites, in the structure's order.", "The formation energy is relative to bcc Ta, bcc V, diamond Ge and N₂ molecules.", "Our list of phases has no other structure of this formula, so none was compared.", "r²SCAN can give a metal moments that are too large, or that the real one lacks, and can choose the wrong order."], "values": {"formation_energy_eV_per_atom": -0.742, "energy_above_hull_meV_per_atom": 118, "cohesive_energy_eV_per_atom": 5.79, "band_gap_eV": 0.0, "states_at_fermi_level_per_eV_per_atom": 0.51, "unenhanced_sommerfeld_coefficient_mJ_per_K2_per_mol_of_atoms": 1.21, "density_g_per_cm3": 9.18, "volume_Å3_per_atom": 12.44, "magnetic_order": "antiferromagnetic", "kind_of_order_is_decided_in_this_method": true, "net_moment_μB_per_formula_unit": 0.0, "formation_energy_with_spin_orbit_eV_per_atom": -0.741, "band_gap_with_spin_orbit_eV": 0.0, "states_at_fermi_level_with_spin_orbit_per_eV_per_atom": 0.51, "dimensions_of_bonding": 3, "is_polar": false, "nearest_neighbours_Å": {"V–N": 2.05, "Ta–N": 2.14, "V–Ge": 2.63}, "neighbours": {"Ta": "3 N (2 at 2.14 and 1 at 2.15 Å), 3 Ge (2 at 2.68 and 1 at 2.69 Å), 8 V at 2.86 to 3.10 Å and 1 Ta at 3.03 Å", "V1 and V2": "3 N at 2.05 to 2.06 Å, 3 Ge at 2.63 to 2.65 Å, 5 V (2 at 2.68 to 2.70 and 3 at 3.05 to 3.10 Å) and 4 Ta at 2.86 to 3.10 Å", "Ge1 and Ge2": "4 V at 2.63 to 2.65 Å, 2 Ta at 2.68 to 2.69 Å and 4 Ge at 2.92 Å", "N1 and N2": "4 V at 2.05 to 2.06 Å and 2 Ta at 2.14 to 2.15 Å [NV₄Ta₂ octahedron, angles 82 to 98°]"}, "lowest_mixture_of_other_formulas": [{"formula": "V10Ge6N", "space_group": "P-31m", "share_of_atoms": 0.472, "formation_energy_eV_per_atom": -0.543, "structure_is_by_analogy": true}, {"formula": "TaN", "space_group": "P-62m", "share_of_atoms": 0.333, "formation_energy_eV_per_atom": -1.359, "structure_is_from": "the Materials Project"}, {"formula": "VN", "space_group": "P-6m2", "share_of_atoms": 0.111, "formation_energy_eV_per_atom": -1.355, "structure_is_from": "the Materials Project"}, {"formula": "Ge", "share_of_atoms": 0.083}], "energy_above_that_mixture_meV_per_atom": 118}, "structure": {"cell": {"a": 9.215, "b": 5.317, "c": 12.575, "beta": 104.28}, "sites": [["Ta", "8f", 0.0514, 0.0847, 0.9001], ["V", "8f", 0.1114, 0.419, 0.0841], ["V", "8f", 0.2209, 0.4144, 0.4164], ["Ge", "4e", 0, 0.547, 0.25], ["Ge", "8f", 0.1843, 0.1011, 0.2496], ["N", "4c", 0.25, 0.25, 0], ["N", "8f", 0.0822, 0.2473, 0.5]], "relaxed_in": "r²SCAN", "before_relaxation": {"source": "a calculated one from the Open Quantum Materials Database", "space_group": "C2/c", "cell": {"a": 9.193, "b": 5.304, "c": 12.612, "beta": 104.36}, "sites": [["Ta", "8f", 0.052, 0.0856, 0.8995], ["V", "8f", 0.1119, 0.4221, 0.0821], ["V", "8f", 0.2197, 0.4118, 0.4187], ["Ge", "4e", 0, 0.5396, 0.25], ["Ge", "8f", 0.1874, 0.1044, 0.2495], ["N", "4c", 0.25, 0.25, 0], ["N", "8f", 0.0809, 0.2455, 0.5]]}}, "notes_on_the_results": {"notes": ["Through its 3 N, Ta shares edges with 1 Ta and 2 V, and corners with 1 Ta (Ta–N–Ta 180°) and 8 V. Through its 3 N, each V shares edges with 1 Ta and 2 V, and corners with 4 Ta and 5 V (V–N–V 96 to 180°). That count leaves out Ge."]}, "run_times": {"relaxation_and_ground_state": ["The learned potential PET-OMat, first guess at the structure, which DFT may not use (24 atoms): 14 s on 4 vCPUs (AMD EPYC).", "r²SCAN single point, 2 runs (24 atoms, 36 k-points, spin-polarised): 46 to 49 s each on 4 vCPUs (Intel Xeon).", "r²SCAN single point, 53 runs: from 10 s to 3.3 min (both of those: 24 atoms, 120 k-points, spin-polarised, light settings) on 16 vCPUs, summing to 66 min.", "r²SCAN relaxation, 6 runs (24 atoms, spin-polarised): from 31 s (144 k-points, 6 steps) to 3.9 min (288 k-points, 5 steps) on 16 vCPUs, summing to 12 min.", "r²SCAN single point (24 atoms, 120 k-points, spin-polarised, light settings): 53 s on 16 vCPUs (AMD EPYC).", "r²SCAN single point (24 atoms, 120 k-points, spin-polarised, light settings): 12 min on 32 vCPUs (Intel Xeon).", "r²SCAN single point with band energies (24 atoms, 288 k-points, bands at 234 k-points, spin-polarised): 3.4 min on 16 vCPUs (Intel Xeon).", "r²SCAN single point with density of states (24 atoms, 72 k-points, 576-point k-mesh for the density of states, spin-polarised): 87 s on 16 vCPUs (Intel Xeon).", "r²SCAN+SOC single point with density of states (24 atoms, 72 k-points, 576-point k-mesh for the density of states): 7.0 min on 16 vCPUs (Intel Xeon).", "Together these used 31 vCPU-hours."]}}